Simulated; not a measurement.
{"formula": "La2ZnO4", "space_group": "C2/m", "property": "large polarons", "method": {"name": "r²SCAN, by Fröhlich's model and Feynman's solution of it, from the band masses, the Born charges and the vibrations at Γ", "program": "dft", "known_error": "In our tests on six simple semiconductors and halides, the electrons' coupling lay within 20% of the value that follows from measurements in five (listed by Devreese, arXiv:cond-mat/0004497) and was half of it in CuCl (whose measured phonon we took from memory), and holes, edges of d or f bands and compounds of Pb, Bi or Po weren't tested."}, "notes": ["The remaining notes are on the crystal's structure and ground state.", "The gap in r²SCAN is typically 20 to 30% too narrow, by our tests."], "caution": "Some of these results are doubtful; see the notes after them.", "structure": {"cell": {"a": 13.957, "b": 3.816, "c": 10.078, "beta": 118.47}, "sites": [["La", "4i", 0.1161, 0, 0.4512], ["La", "4i", 0.3482, 0, 0.1868], ["Zn", "4i", 0.341, 0, 0.7846], ["O", "4i", 0.0756, 0, 0.6561], ["O", "4i", 0.2588, 0, 0.3637], ["O", "4i", 0.2907, 0, 0.9221], ["O", "4i", 0.4447, 0, 0.7211]], "relaxed_in": "r²SCAN", "starting_structure": "a guess, made by putting other elements into another crystal's structure, and relaxing or resizing it with learned potentials"}, "values": {"electron_frohlich_coupling": null, "electron_polaron_binding_meV": null, "electron_polaron_mass_m_e": null, "hole_frohlich_coupling": null, "hole_polaron_binding_meV": null, "hole_polaron_mass_m_e": null, "mean_longitudinal_polar_phonon_meV": null}, "ground_state": {"method": "r²SCAN", "program": "dft", "energy_above_hull_meV_per_atom": 47, "magnetic_order": "none"}, "notes_on_the_results": {"notes": ["A vibration at Γ is imaginary, at 60i cm⁻¹, so the crystal would distort. That vibration's kinetic energy is 72% Zn and 21% O. The model can't be solved with that vibration. ε∞, which doesn't depend on the vibrations, is 3.92.", "The remaining notes are on the crystal's structure and ground state.", "Another structure of this formula, one from the Materials Project in space group Pnma, lies 10 meV per atom below the crystal."]}, "run_times": {"this_property": ["r²SCAN DFPT Γ-point phonons, permittivity and Born charges with their ground state (14 atoms, 48 k-points, further k-points of its own for the field's response): 35 s on 16 vCPUs (AMD EPYC).", "r²SCAN single point with band energies, 2 runs (14 atoms, 48 k-points, bands at 105 k-points): 10 to 14 s each on 16 vCPUs (AMD EPYC).", "r²SCAN single point with band energies, 3 runs (14 atoms, 48 k-points): from 12 s to 16 s (both of those: bands at 5 k-points) on 4 vCPUs (AMD EPYC), summing to 42 s.", "Together these used 19 vCPU-minutes."]}}